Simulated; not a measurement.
{"formula": "SrTeSe2", "space_group": "Pmn2_1", "property": "second-order optical susceptibility", "method": {"name": "r²SCAN perturbation theory to third order, for the electrons at low frequency with the ions held, on the structure from r²SCAN+rVV10", "program": "The DFT code, with our own scripts for the figures over directions", "known_error": "In our tests on CdTe, ZnGeP₂, GaAs and ZnO, whose gaps in r²SCAN are under 1.5 eV, the largest entries were 1.2, 1.2, 1.35 and 3.2 times those measured with infrared light (ZnO's by Zu et al., arXiv:2304.14532), and a smaller entry was far rougher."}, "notes": ["The response has local fields but no excitons, and keeps r²SCAN's own gap, which is about 1.0 eV on its k-mesh, though a mesh can miss the band edges.", "d is half of χ⁽²⁾, in Voigt's notation with x, y and z along a, b and c. Symmetry, and Kleinman's at low frequency, gives the entries that aren't listed, and all change sign in the inverted crystal.", "A powder's d is Kurtz and Perry's root mean square over orientations, which ignores phase matching. The largest d is a size, without its sign.", "The values leave out spin–orbit coupling.", "The remaining notes are on the crystal's structure and ground state.", "Without spin–orbit coupling, a narrow gap in r²SCAN+rVV10 of a compound of Sb, Te, Hg or Tl can be too wide as well as too narrow."], "structure": {"cell": {"a": 7.893, "b": 4.602, "c": 6.924}, "sites": [["Sr", "2a", 0, 0.2269, 0], ["Te", "2a", 0, 0.5835, 0.4159], ["Se", "4b", 0.2365, 0.7428, 0.1664]], "relaxed_in": "r²SCAN+rVV10", "starting_structure": "a calculated one from the Alexandria database"}, "values": {"powder_d_pm_per_V": 142, "largest_d_with_pump_and_harmonic_polarised_alike_pm_per_V": 233, "light_polarised_for_that_d": "at θ = 42° from z and φ = 0° from x", "d_pm_per_V": {"d33": 186, "d31": 156, "d32": -0.15}, "refractive_indices_for_light_polarised": {"along a": 3.672, "along b": 2.314, "along c": 3.26}, "miller_ratio_pm_per_V": 0.207}, "ground_state": {"method": "r²SCAN+rVV10", "program": "dft", "energy_above_hull_meV_per_atom": 71, "magnetic_order": "none"}, "notes_on_the_results": {"notes": ["Miller's ratio is the powder's d over the cube of the mean linear susceptibility. The run bounds its own numerical error at 0.20 pm/V in an entry of d."]}, "run_times": {"this_property": ["r²SCAN DFPT Raman tensors and χ⁽²⁾ with their ground state (8 atoms, 60 k-points, 175-point k-mesh for the density and further k-points of its own for the field's response): 5.8 min on 16 vCPUs (Intel Xeon)."]}}